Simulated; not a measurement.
{"formula": "K3SmAs2S8", "space_group": "C2/c", "property": "relaxed structure and ground state", "method": {"name": "LDA", "program": "our DFT code", "in_general": "The crystal is relaxed with density functional theory in our DFT code, a plane-wave PAW code, using LDA, the local density approximation, with spin. DFT starts from a learned potential's guess (PET-MAD or PET-OMat) where that lies near the starting structure, and from the starting structure too where the guess goes far. A few collinear magnetic orders are tried wherever a moment survives, and the relaxation keeps the starting symmetry unless such an order lowers it. All this is at 0 K, for perfectly ordered crystals, without zero-point energy, spin–orbit coupling, a Hubbard U or long-range dispersion forces.", "caveats": ["Sm's empty 4f level may really lie below the conduction band, and narrow the gap.", "Holding 4f in the core can leave false steps in formation energy against La and Lu, which keep it in the valence. We haven't measured them in LDA. A frozen 4f shell overstates the lanthanides' contraction. In our r²SCAN tests against measured cells, insulators' volumes were typically 2% too large with Pr or Nd and 1 to 2% too small with Dy to Tm, against 0.5% too large with Y, La or Lu.", "Its PAW files were made for PBE, and in tests two programs' LDA formation energies typically differed by 0.01 eV per atom, and by 0.02 in oxides.", "Our PAW files hold the 4f electrons of Sm in the core, as those of a trivalent ion, so its 4f moments and levels are left out unless a method treats that shell by name."]}, "notes": ["Sm is calculated as trivalent, with its 4f electrons held in the core, so their moment and levels are left out. Its PAW file is pslibrary's, regenerated by Quantum ESPRESSO 7.5's atomic code with an added f projector that was set by agreement with VASP.", "Holding 4f in the core can leave false steps in formation energy against La and Lu, which keep it in the valence. We haven't measured them in LDA. A frozen 4f shell overstates the lanthanides' contraction. In our r²SCAN tests against measured cells, insulators' volumes were typically 2% too large with Pr or Nd and 1 to 2% too small with Dy to Tm, against 0.5% too large with Y, La or Lu. Sm's empty 4f level may really lie below the conduction band, and narrow the gap."], "structure": {"cell": {"a": 10.122, "b": 18.259, "c": 8.563, "beta": 116.41}, "sites": [["K", "4a", 0, 0, 0], ["K", "4e", 0, 0.2383, 0.25], ["K", "4e", 0, 0.4962, 0.25], ["Sm", "4e", 0, 0.7433, 0.25], ["As", "8f", 0.2179, 0.3788, 0.1048], ["S", "8f", 0.0182, 0.3586, 0.5195], ["S", "8f", 0.1837, 0.1766, 0.6446], ["S", "8f", 0.201, 0.1728, 0.0659], ["S", "8f", 0.2459, 0.0061, 0.8719]], "relaxed_in": "LDA", "starting_structure": "a measured one from the Crystallography Open Database", "before_relaxation": {"space_group": "C2/c", "cell": {"a": 10.374, "b": 18.823, "c": 8.848, "beta": 117.01}, "sites": [["K", "4a", 0, 0, 0], ["K", "4e", 0, 0.2362, 0.25], ["K", "4e", 0, 0.495, 0.25], ["Sm", "4e", 0, 0.743, 0.25], ["As", "8f", 0.218, 0.3769, 0.104], ["S", "8f", 0.0129, 0.3562, 0.5177], ["S", "8f", 0.1835, 0.1768, 0.6524], ["S", "8f", 0.2008, 0.1718, 0.0593], ["S", "8f", 0.2461, 0.0115, 0.8716]]}}, "values": {"volume_Å3_per_atom": 25.31, "density_g_per_cm3": 3.16, "formation_energy_eV_per_atom": -0.937, "band_gap_eV": 1.45, "least_direct_gap_eV": 1.57, "magnetic_order_without_4f_moments": "none"}, "measured": ["Measured at 220 K: a = 10.374 Å, b = 18.823 Å, c = 8.848 Å and β = 117.01° (Wu et al., Inorganic Chemistry, 2006; COD 4332844). The relaxed volume is 7.9% smaller. In the measured cell, the relaxed fractional coordinates put every atom within 0.11 Å of its measured place."], "notes_on_the_results": {"notes": ["Relaxed K₃SmAs₂S₈: space group C2/c, 28 atoms in the primitive cell, 25.31 Å³ per atom, 3.16 g/cm³", "Neighbours: K1 has 8 S (4 at 3.05 to 3.14 and 4 at 3.65 to 3.66 Å). K2 and K3 have 8 S at 3.12 to 3.36 Å. Sm has 8 S at 2.78 to 3.01 Å. As has 4 S (1 at 2.13, 2 at 2.17 and 1 at 2.18 Å) [AsS₄ tetrahedron, angles 105 to 113°]. S1 and S2 have 1 As at 2.17 Å, 1 Sm at 2.78 to 2.81 Å and 3 K at 3.13 to 3.65 Å. S3 has 1 As at 2.18 Å, 2 Sm at 2.98 and 3.01 Å and 2 K at 3.30 and 3.66 Å. S4 has 1 As at 2.13 Å and 4 K at 3.05 to 3.18 Å. The shortest K–As distance is 3.65 Å.", "DFT ends in this structure both from the starting structure and from a learned potential's guess.", "Formation energy: −0.937 eV per atom, from bcc K (space group Im-3m), rhombohedral Sm (space group R-3m), grey As (space group R-3m) and orthorhombic S₈ (space group Fddd).", "Magnetism: no moments survive from a start with parallel spins. Sm's 4f moment is left out, since its 4f electrons are held in the core.", "Band gap (LDA): 1.45 eV, indirect, from the zone-boundary point k = (0, 1, 0) to Γ. The least direct gap is 1.57 eV, at the zone-boundary point k = (0, 1, 0). Here k is in the reciprocal axes of the conventional cell."]}, "run_times": {"this_calculation": ["The learned potential PET-OMat, first guess at the structure, which DFT may not use (28 atoms): 13 s on 4 vCPUs (AMD EPYC).", "Our DFT code, LDA single point, 2 runs (28 atoms, 16 k-points, spin-polarised): 73 to 75 s each on 4 vCPUs (AMD EPYC).", "Our DFT code, LDA single point (28 atoms, 48 k-points): 8 s on 16 vCPUs (AMD EPYC).", "Our DFT code, LDA relaxation, 2 runs (28 atoms, 8 steps): 26 s (12 k-points) and 48 s (16 k-points) on 16 vCPUs (AMD EPYC).", "Our DFT code, LDA single point with band energies (28 atoms, 16 k-points, bands at 44 k-points): 12 s on 16 vCPUs (AMD EPYC).", "Our DFT code, LDA single point with band energies (28 atoms, 16 k-points, bands at 10 k-points): 22 s on 4 vCPUs (AMD EPYC).", "Together these used 37 vCPU-minutes."]}}